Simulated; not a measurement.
{"material": "amorphous Ta₂Ti₂O₉ on 4H-SiC", "family": "amorphous insulators on GaN and silicon carbide", "design": {"channel": "4H-SiC", "host": "Ti", "guest": "Ta", "share": 0.5, "nitrogen": 0}, "what": "one periodic stack of amorphous Ta₂Ti₂O₉ and 4H-SiC(0001), with two interfaces", "formula": "Ta14Ti14C120H24O75Si120", "method": "Quenched from the melt with the learned potential PET-MAD, and partly relaxed in r²SCAN with the channel's inner planes held. The barriers use this stack's line-up, HSE06 edges for the channel, and dielectric-dependent PBE0 edges for the vibrating glass. The channel is two mirrored halves, whose backs are capped with hydrogen and face each other across a gap.", "check_against_measurements": {"summary": "Barriers for holes were compared with 18 photoemission values from three groups, mostly of simple oxides on GaN. A change of insulator within one group's values was 0.63 eV off, against 1.03 eV for predicting no change, but among the metal oxides alone it was hardly better than predicting no change. Barriers for electrons failed the same check (1.6 eV off, no better than no change), and oxynitrides, the interface's own dipole and the other properties are unchecked.", "properties": {"barrier for holes": {"bar": "missed, with an error in a change of 0.63 eV, where 0.5 was allowed and predicting no change gives 1.03", "least_change_taken_as_resolved": "0.65 eV"}}, "failed": {"barrier for electrons": "an error in a change of 1.63 eV, against a bar of 0.50 and 1.60 for predicting no change"}}, "known_limit": "Against 12 measured cases on GaN and SiC, ten of this method's conduction edges were within about 0.8 eV, as often high as low. MgO's was about 3 eV too low, and that of an oxide of Al and Ti 1.5 eV too high. So a change in the barrier for electrons between insulators was no better than predicting none.", "caveats": ["By our own rule, a cell is partly crystallised if its cations' strongest Bragg peak is over half a perfect crystal's. Glassy ones have 0.15 to 0.4 of it, and some lie between.", "The hybrid's gaps of these glasses can miss those of real films by about 2 eV either way. Silica's is 9.9 eV against a measured 8.9 (Afanas'ev and Stesmans, 2000), and MgO's barriers on GaN are 2.3 eV for holes and 0.1 for electrons, against a measured 1.2 and 2.8 (Supardan and colleagues, 2019)."], "quench_ps": 13.8, "partly_crystallised": false, "strongest_bragg_peak_of_the_cations": 0.378, "barriers_ev": {"electrons": 0.045, "holes": 1.967}, "r2scan_gap_at_one_k_point_ev": 2.038, "largest_force_left_ev_angstrom": 0.128, "structure_from_learned_potential": {"lattice_angstrom": [[9.228, 5.328, 0.0], [-9.228, 5.328, 0.0], [0.0, 0.0, 44.876]], "sites_fractional": [["Si", 0.9964, 0.5007, 0.6091], ["Si", 0.1686, 0.8307, 0.6143], ["Si", 0.997, 0.0057, 0.6112], ["Si", 0.163, 0.3376, 0.6094], ["Si", 0.3305, 0.6678, 0.6118], ["Si", 0.3274, 0.1696, 0.6108], ["Si", 0.5043, 0.5091, 0.6123], ["Si", 0.6673, 0.8387, 0.6099], ["Si", 0.499, 0.0039, 0.6102], ["Si", 0.6618, 0.3301, 0.6116], ["Si", 0.8334, 0.6718, 0.6103], ["Si", 0.832, 0.1715, 0.6092], ["C", 0.1652, 0.6671, 0.5967], ["C", 0.3301, 0.0018, 0.5979], ["C", 0.1631, 0.1699, 0.596], ["C", 0.3344, 0.5031, 0.5977], ["C", 0.4976, 0.8349, 0.5974], ["C", 0.4979, 0.3369, 0.5982], ["C", 0.6675, 0.6719, 0.596], ["C", 0.8321, 0.0041, 0.596], ["C", 0.6651, 0.1685, 0.5957], ["C", 0.8285, 0.5009, 0.5973], ["C", 0.0034, 0.8384, 0.5986], ["C", 0.9979, 0.3359, 0.5952], ["Si", 0.1666, 0.6672, 0.5549], ["Si", 0.3321, 0.9999, 0.5553], ["Si", 0.1659, 0.1669, 0.5544], ["Si", 0.3339, 0.5007, 0.5551], ["Si", 0.4994, 0.8333, 0.5549], ["Si", 0.4997, 0.3341, 0.5553], ["Si", 0.6667, 0.6674, 0.5545], ["Si", 0.8332, 0.0005, 0.5543], ["Si", 0.6663, 0.167, 0.5542], ["Si", 0.832, 0.4999, 0.5549], ["Si", 0.0014, 0.8345, 0.5556], ["Si", 0.9997, 0.3337, 0.5539], ["C", 0.1667, 0.5, 0.5406], ["C", 0.3333, 0.8333, 0.5406], ["C", 0.1667, 1.0, 0.5406], ["C", 0.3333, 0.3333, 0.5406], ["C", 0.5, 0.6667, 0.5406], ["C", 0.5, 0.1667, 0.5406], ["C", 0.6667, 0.5, 0.5406], ["C", 0.8333, 0.8333, 0.5406], ["C", 0.6667, 1.0, 0.5406], ["C", 0.8333, 0.3333, 0.5406], ["C", 0.0, 0.6667, 0.5406], ["C", 0.0, 0.1667, 0.5406], ["Si", 0.1667, 0.5, 0.4984], ["Si", 0.3333, 0.8333, 0.4984], ["Si", 0.1667, 1.0, 0.4984], ["Si", 0.3333, 0.3333, 0.4984], ["Si", 0.5, 0.6667, 0.4984], ["Si", 0.5, 0.1667, 0.4984], ["Si", 0.6667, 0.5, 0.4984], ["Si", 0.8333, 0.8333, 0.4984], ["Si", 0.6667, 1.0, 0.4984], ["Si", 0.8333, 0.3333, 0.4984], ["Si", 0.0, 0.6667, 0.4984], ["Si", 0.0, 0.1667, 0.4984], ["C", 0.1667, 0.6667, 0.4844], ["C", 0.3333, 0.0, 0.4844], ["C", 0.1667, 0.1667, 0.4844], ["C", 0.3333, 0.5, 0.4844], ["C", 0.5, 0.8333, 0.4844], ["C", 0.5, 0.3333, 0.4844], ["C", 0.6667, 0.6667, 0.4844], ["C", 0.8333, 0.0, 0.4844], ["C", 0.6667, 0.1667, 0.4844], ["C", 0.8333, 0.5, 0.4844], ["C", 0.0, 0.8333, 0.4844], ["C", 0.0, 0.3333, 0.4844], ["Si", 0.1667, 0.6667, 0.4423], ["Si", 0.3333, 0.0, 0.4423], ["Si", 0.1667, 0.1667, 0.4423], ["Si", 0.3333, 0.5, 0.4423], ["Si", 0.5, 0.8333, 0.4423], ["Si", 0.5, 0.3333, 0.4423], ["Si", 0.6667, 0.6667, 0.4423], ["Si", 0.8333, 0.0, 0.4423], ["Si", 0.6667, 0.1667, 0.4423], ["Si", 0.8333, 0.5, 0.4423], ["Si", 0.0, 0.8333, 0.4423], ["Si", 0.0, 0.3333, 0.4423], ["C", 1.0, 0.5, 0.4284], ["C", 0.1667, 0.8333, 0.4284], ["C", 0.0, 0.0, 0.4284], ["C", 0.1667, 0.3333, 0.4284], ["C", 0.3333, 0.6667, 0.4284], ["C", 0.3333, 0.1667, 0.4284], ["C", 0.5, 0.5, 0.4284], ["C", 0.6667, 0.8333, 0.4284], ["C", 0.5, 1.0, 0.4284], ["C", 0.6667, 0.3333, 0.4284], ["C", 0.8333, 0.6667, 0.4284], ["C", 0.8333, 0.1667, 0.4284], ["Si", 1.0, 0.5, 0.3862], ["Si", 0.1667, 0.8333, 0.3862], ["Si", 0.0, 0.0, 0.3862], ["Si", 0.1667, 0.3333, 0.3862], ["Si", 0.3333, 0.6667, 0.3862], ["Si", 0.3333, 0.1667, 0.3862], ["Si", 0.5, 0.5, 0.3862], ["Si", 0.6667, 0.8333, 0.3862], ["Si", 0.5, 1.0, 0.3862], ["Si", 0.6667, 0.3333, 0.3862], ["Si", 0.8333, 0.6667, 0.3862], ["Si", 0.8333, 0.1667, 0.3862], ["C", 0.1667, 0.6667, 0.3722], ["C", 0.3333, 0.0, 0.3722], ["C", 0.1667, 0.1667, 0.3722], ["C", 0.3333, 0.5, 0.3722], ["C", 0.5, 0.8333, 0.3722], ["C", 0.5, 0.3333, 0.3722], ["C", 0.6667, 0.6667, 0.3722], ["C", 0.8333, 0.0, 0.3722], ["C", 0.6667, 0.1667, 0.3722], ["C", 0.8333, 0.5, 0.3722], ["C", 0.0, 0.8333, 0.3722], ["C", 0.0, 0.3333, 0.3722], ["H", 0.1667, 0.6667, 0.3483], ["H", 0.3333, 0.0, 0.3483], ["H", 0.1667, 0.1667, 0.3483], ["H", 0.3333, 0.5, 0.3483], ["H", 0.5, 0.8333, 0.3483], ["H", 0.5, 0.3333, 0.3483], ["H", 0.6667, 0.6667, 0.3483], ["H", 0.8333, 0.0, 0.3483], ["H", 0.6667, 0.1667, 0.3483], ["H", 0.8333, 0.5, 0.3483], ["H", 0.0, 0.8333, 0.3483], ["H", 0.0, 0.3333, 0.3483], ["Si", 0.9986, 0.4972, 0.0014], ["Si", 0.1636, 0.835, 0.0], ["Si", 0.9958, 0.9959, 0.9999], ["Si", 0.1652, 0.3359, 0.9985], ["Si", 0.3361, 0.6715, 0.9998], ["Si", 0.3341, 0.1709, 0.9998], ["Si", 0.5047, 0.502, 0.998], ["Si", 0.6644, 0.837, 0.0005], ["Si", 0.4988, 0.0011, 0.0008], ["Si", 0.6649, 0.3331, 0.0002], ["Si", 0.8353, 0.6649, 0.0006], ["Si", 0.8363, 0.1662, 0.9999], ["C", 0.1661, 0.6675, 0.0132], ["C", 0.3318, 0.0019, 0.0136], ["C", 0.1642, 0.1667, 0.0125], ["C", 0.3353, 0.5016, 0.0123], ["C", 0.4993, 0.8355, 0.0152], ["C", 0.5005, 0.335, 0.0143], ["C", 0.6683, 0.6694, 0.0129], ["C", 0.833, 1.0, 0.0145], ["C", 0.668, 0.1675, 0.0133], ["C", 0.8318, 0.4978, 0.0147], ["C", 0.9985, 0.833, 0.0149], ["C", 0.0002, 0.3327, 0.0147], ["Si", 0.1667, 0.667, 0.0558], ["Si", 0.333, 0.0004, 0.0559], ["Si", 0.1661, 0.1668, 0.0554], ["Si", 0.3339, 0.5002, 0.0552], ["Si", 0.4999, 0.8336, 0.0565], ["Si", 0.5001, 0.3339, 0.056], ["Si", 0.6667, 0.667, 0.0555], ["Si", 0.8334, 0.9999, 0.0562], ["Si", 0.6671, 0.1669, 0.0558], ["Si", 0.8328, 0.4994, 0.0564], ["Si", 0.9996, 0.8334, 0.0564], ["Si", 0.0001, 0.333, 0.0563], ["C", 0.1667, 0.5, 0.07], ["C", 0.3333, 0.8333, 0.07], ["C", 0.1667, 1.0, 0.07], ["C", 0.3333, 0.3333, 0.07], ["C", 0.5, 0.6667, 0.07], ["C", 0.5, 0.1667, 0.07], ["C", 0.6667, 0.5, 0.07], ["C", 0.8333, 0.8333, 0.07], ["C", 0.6667, 1.0, 0.07], ["C", 0.8333, 0.3333, 0.07], ["C", 0.0, 0.6667, 0.07], ["C", 0.0, 0.1667, 0.07], ["Si", 0.1667, 0.5, 0.1122], ["Si", 0.3333, 0.8333, 0.1122], ["Si", 0.1667, 1.0, 0.1122], ["Si", 0.3333, 0.3333, 0.1122], ["Si", 0.5, 0.6667, 0.1122], ["Si", 0.5, 0.1667, 0.1122], ["Si", 0.6667, 0.5, 0.1122], ["Si", 0.8333, 0.8333, 0.1122], ["Si", 0.6667, 1.0, 0.1122], ["Si", 0.8333, 0.3333, 0.1122], ["Si", 0.0, 0.6667, 0.1122], ["Si", 0.0, 0.1667, 0.1122], ["C", 0.1667, 0.6667, 0.1263], ["C", 0.3333, 0.0, 0.1263], ["C", 0.1667, 0.1667, 0.1263], ["C", 0.3333, 0.5, 0.1263], ["C", 0.5, 0.8333, 0.1263], ["C", 0.5, 0.3333, 0.1263], ["C", 0.6667, 0.6667, 0.1263], ["C", 0.8333, 0.0, 0.1263], ["C", 0.6667, 0.1667, 0.1263], ["C", 0.8333, 0.5, 0.1263], ["C", 0.0, 0.8333, 0.1263], ["C", 0.0, 0.3333, 0.1263], ["Si", 0.1667, 0.6667, 0.1683], ["Si", 0.3333, 0.0, 0.1683], ["Si", 0.1667, 0.1667, 0.1683], ["Si", 0.3333, 0.5, 0.1683], ["Si", 0.5, 0.8333, 0.1683], ["Si", 0.5, 0.3333, 0.1683], ["Si", 0.6667, 0.6667, 0.1683], ["Si", 0.8333, 0.0, 0.1683], ["Si", 0.6667, 0.1667, 0.1683], ["Si", 0.8333, 0.5, 0.1683], ["Si", 0.0, 0.8333, 0.1683], ["Si", 0.0, 0.3333, 0.1683], ["C", 1.0, 0.5, 0.1822], ["C", 0.1667, 0.8333, 0.1822], ["C", 0.0, 0.0, 0.1822], ["C", 0.1667, 0.3333, 0.1822], ["C", 0.3333, 0.6667, 0.1822], ["C", 0.3333, 0.1667, 0.1822], ["C", 0.5, 0.5, 0.1822], ["C", 0.6667, 0.8333, 0.1822], ["C", 0.5, 1.0, 0.1822], ["C", 0.6667, 0.3333, 0.1822], ["C", 0.8333, 0.6667, 0.1822], ["C", 0.8333, 0.1667, 0.1822], ["Si", 1.0, 0.5, 0.2244], ["Si", 0.1667, 0.8333, 0.2244], ["Si", 0.0, 0.0, 0.2244], ["Si", 0.1667, 0.3333, 0.2244], ["Si", 0.3333, 0.6667, 0.2244], ["Si", 0.3333, 0.1667, 0.2244], ["Si", 0.5, 0.5, 0.2244], ["Si", 0.6667, 0.8333, 0.2244], ["Si", 0.5, 1.0, 0.2244], ["Si", 0.6667, 0.3333, 0.2244], ["Si", 0.8333, 0.6667, 0.2244], ["Si", 0.8333, 0.1667, 0.2244], ["C", 0.1667, 0.6667, 0.2385], ["C", 0.3333, 0.0, 0.2385], ["C", 0.1667, 0.1667, 0.2385], ["C", 0.3333, 0.5, 0.2385], ["C", 0.5, 0.8333, 0.2385], ["C", 0.5, 0.3333, 0.2385], ["C", 0.6667, 0.6667, 0.2385], ["C", 0.8333, 0.0, 0.2385], ["C", 0.6667, 0.1667, 0.2385], ["C", 0.8333, 0.5, 0.2385], ["C", 0.0, 0.8333, 0.2385], ["C", 0.0, 0.3333, 0.2385], ["H", 0.1667, 0.6667, 0.2623], ["H", 0.3333, 0.0, 0.2623], ["H", 0.1667, 0.1667, 0.2623], ["H", 0.3333, 0.5, 0.2623], ["H", 0.5, 0.8333, 0.2623], ["H", 0.5, 0.3333, 0.2623], ["H", 0.6667, 0.6667, 0.2623], ["H", 0.8333, 0.0, 0.2623], ["H", 0.6667, 0.1667, 0.2623], ["H", 0.8333, 0.5, 0.2623], ["H", 0.0, 0.8333, 0.2623], ["H", 0.0, 0.3333, 0.2623], ["O", 0.2192, 0.3271, 0.7567], ["Ti", 0.0385, 0.696, 0.7591], ["Ta", 0.8463, 0.482, 0.936], ["O", 0.6629, 0.3391, 0.9629], ["O", 0.113, 0.7496, 0.7076], ["O", 0.6834, 0.848, 0.6466], ["Ti", 0.3727, 0.7665, 0.7505], ["O", 0.3199, 0.1298, 0.7456], ["O", 0.8065, 0.8026, 0.9211], ["O", 0.0402, 0.747, 0.7979], ["O", 0.4936, 0.702, 0.9146], ["O", 0.8302, 0.6821, 0.6468], ["O", 0.5316, 0.5425, 0.6483], ["O", 0.7217, 0.1219, 0.8068], ["Ti", 0.358, 0.6229, 0.8153], ["O", 0.1508, 0.3418, 0.9624], ["O", 0.3958, 0.8096, 0.8094], ["O", 0.2234, 0.0302, 0.8511], ["Ti", 0.2313, 0.698, 0.6798], ["O", 0.1539, 0.614, 0.756], ["Ta", 0.9592, 0.3526, 0.6767], ["O", 0.5468, 0.9626, 0.7581], ["Ta", 0.2083, 0.6638, 0.8845], ["O", 0.5425, 0.4311, 0.7494], ["O", 0.5226, 0.4977, 0.9621], ["O", 0.9841, 0.4837, 0.6452], ["O", 0.2787, 0.8858, 0.7545], ["O", 0.3303, 0.8319, 0.9088], ["Ta", 0.6917, 0.4277, 0.7266], ["O", 0.8969, 0.8111, 0.8459], ["O", 0.6526, 0.8938, 0.8394], ["O", 0.6649, 0.9864, 0.9173], ["O", 0.9911, 0.0294, 0.6474], ["O", 0.973, 0.153, 0.9157], ["O", 0.803, 0.3418, 0.6984], ["O", 0.1412, 0.9502, 0.9083], ["O", 0.8522, 0.0345, 0.757], ["O", 0.657, 0.8567, 0.9643], ["O", 0.3731, 0.6166, 0.7706], ["O", 0.9459, 0.3192, 0.7661], ["Ta", 0.6965, 0.7527, 0.8335], ["Ta", 0.6095, 0.6211, 0.9102], ["O", 0.3486, 0.1927, 0.9635], ["Ti", 0.5301, 0.9813, 0.8261], ["O", 0.3028, 0.3335, 0.6985], ["Ta", 0.4832, 0.3154, 0.9337], ["Ti", 0.0229, 0.3267, 0.9323], ["O", 0.1204, 0.5052, 0.6941], ["O", 0.7087, 0.5707, 0.7007], ["O", 0.432, 0.1664, 0.9059], ["O", 0.3022, 0.1755, 0.647], ["Ti", 0.8057, 0.003, 0.6759], ["O", 0.1473, 0.3344, 0.6461], ["Ti", 0.072, 0.8644, 0.8319], ["Ta", 0.1674, 0.1952, 0.6723], ["O", 0.9751, 0.9707, 0.9631], ["Ti", 0.8218, 0.0034, 0.9356], ["O", 0.9838, 0.4775, 0.965], ["Ta", 0.5823, 0.1519, 0.6787], ["Ta", 0.2134, 0.9464, 0.7163], ["O", 0.5056, 0.0164, 0.6462], ["Ti", 0.6943, 0.6794, 0.6705], ["O", 0.5146, 0.6011, 0.8203], ["Ta", 0.4832, 0.8536, 0.9367], ["O", 0.8527, 0.1606, 0.9635], ["O", 0.3235, 0.6665, 0.6482], ["O", 0.3172, 0.6349, 0.8577], ["O", 0.8346, 0.1813, 0.6459], ["O", 0.4306, 0.4248, 0.9101], ["O", 0.8537, 0.654, 0.9645], ["O", 0.1747, 0.4645, 0.8093], ["Ti", 0.3562, 0.3144, 0.7364], ["O", 0.9829, 0.1891, 0.6911], ["O", 0.6807, 0.4758, 0.9168], ["O", 0.0185, 0.8634, 0.7453], ["O", 0.1303, 0.4903, 0.907], ["O", 0.7678, 0.7779, 0.7922], ["O", 0.4609, 0.9978, 0.8606], ["O", 0.386, 0.0079, 0.6961], ["O", 0.6464, 0.6418, 0.8708], ["Ti", 0.3111, 0.0062, 0.8818], ["O", 0.1789, 0.8087, 0.6499], ["O", 0.7809, 0.8522, 0.6961], ["O", 0.1337, 0.7563, 0.8608], ["O", 0.0549, 0.0068, 0.8034], ["O", 0.6485, 0.236, 0.7541], ["O", 0.8615, 0.5455, 0.7505], ["O", 0.3538, 0.7005, 0.964], ["O", 0.122, 0.0369, 0.6983], ["O", 0.5367, 0.2721, 0.7035], ["Ta", 0.7648, 0.151, 0.7677], ["O", 0.1458, 0.8422, 0.964], ["O", 0.4942, 0.9965, 0.9643], ["Ti", 0.4515, 0.0747, 0.7646], ["Ti", 0.1487, 0.4426, 0.7702], ["O", 0.9835, 0.6557, 0.9159], ["O", 0.4543, 0.0836, 0.8028], ["O", 0.3671, 0.7448, 0.7109], ["Ta", 0.0063, 0.8328, 0.935], ["Ta", 0.928, 0.9247, 0.7731], ["O", 0.8555, 0.3368, 0.9171], ["O", 0.6809, 0.0569, 0.694], ["O", 0.6478, 0.3021, 0.6476]]}, "structure_after_r2scan": {"lattice_angstrom": [[9.228, 5.328, 0.0], [-9.228, 5.328, 0.0], [0.0, 0.0, 44.876]], "sites_fractional": [["Si", 0.9979, 0.4974, 0.609], ["Si", 0.1705, 0.8271, 0.6145], ["Si", 0.9985, 0.0022, 0.6112], ["Si", 0.1646, 0.3341, 0.6096], ["Si", 0.3328, 0.6652, 0.6111], ["Si", 0.3291, 0.1666, 0.6104], ["Si", 0.506, 0.5058, 0.6122], ["Si", 0.6691, 0.8353, 0.6099], ["Si", 0.5011, 0.001, 0.6099], ["Si", 0.6631, 0.3269, 0.6116], ["Si", 0.835, 0.6685, 0.61], ["Si", 0.8333, 0.1684, 0.6091], ["C", 0.1664, 0.6643, 0.5967], ["C", 0.3317, 0.9991, 0.5981], ["C", 0.1644, 0.167, 0.5961], ["C", 0.3356, 0.4999, 0.5978], ["C", 0.4997, 0.8325, 0.5972], ["C", 0.4994, 0.3342, 0.5982], ["C", 0.669, 0.669, 0.596], ["C", 0.8335, 0.0013, 0.5962], ["C", 0.6667, 0.1661, 0.5956], ["C", 0.83, 0.4981, 0.5973], ["C", 0.0049, 0.8354, 0.5988], ["C", 0.9997, 0.3332, 0.5953], ["Si", 0.1667, 0.6666, 0.5548], ["Si", 0.3322, 0.9993, 0.5553], ["Si", 0.1659, 0.1665, 0.5544], ["Si", 0.334, 0.4999, 0.555], ["Si", 0.4998, 0.8329, 0.5548], ["Si", 0.5, 0.3337, 0.5553], ["Si", 0.6668, 0.6669, 0.5544], ["Si", 0.8334, 0.0001, 0.5544], ["Si", 0.6666, 0.1666, 0.5542], ["Si", 0.8321, 0.4993, 0.5548], ["Si", 0.0017, 0.8341, 0.5556], ["Si", 0.0, 0.3331, 0.5539], ["C", 0.1667, 0.5, 0.5406], ["C", 0.3333, 0.8333, 0.5406], ["C", 0.1667, 1.0, 0.5406], ["C", 0.3333, 0.3333, 0.5406], ["C", 0.5, 0.6667, 0.5406], ["C", 0.5, 0.1667, 0.5406], ["C", 0.6667, 0.5, 0.5406], ["C", 0.8333, 0.8333, 0.5406], ["C", 0.6667, 1.0, 0.5406], ["C", 0.8333, 0.3333, 0.5406], ["C", 0.0, 0.6667, 0.5406], ["C", 0.0, 0.1667, 0.5406], ["Si", 0.1667, 0.5, 0.4984], ["Si", 0.3333, 0.8333, 0.4984], ["Si", 0.1667, 1.0, 0.4984], ["Si", 0.3333, 0.3333, 0.4984], ["Si", 0.5, 0.6667, 0.4984], ["Si", 0.5, 0.1667, 0.4984], ["Si", 0.6667, 0.5, 0.4984], ["Si", 0.8333, 0.8333, 0.4984], ["Si", 0.6667, 1.0, 0.4984], ["Si", 0.8333, 0.3333, 0.4984], ["Si", 0.0, 0.6667, 0.4984], ["Si", 0.0, 0.1667, 0.4984], ["C", 0.1667, 0.6667, 0.4844], ["C", 0.3333, 0.0, 0.4844], ["C", 0.1667, 0.1667, 0.4844], ["C", 0.3333, 0.5, 0.4844], ["C", 0.5, 0.8333, 0.4844], ["C", 0.5, 0.3333, 0.4844], ["C", 0.6667, 0.6667, 0.4844], ["C", 0.8333, 0.0, 0.4844], ["C", 0.6667, 0.1667, 0.4844], ["C", 0.8333, 0.5, 0.4844], ["C", 0.0, 0.8333, 0.4844], ["C", 0.0, 0.3333, 0.4844], ["Si", 0.1667, 0.6667, 0.4423], ["Si", 0.3333, 0.0, 0.4423], ["Si", 0.1667, 0.1667, 0.4423], ["Si", 0.3333, 0.5, 0.4423], ["Si", 0.5, 0.8333, 0.4423], ["Si", 0.5, 0.3333, 0.4423], ["Si", 0.6667, 0.6667, 0.4423], ["Si", 0.8333, 0.0, 0.4423], ["Si", 0.6667, 0.1667, 0.4423], ["Si", 0.8333, 0.5, 0.4423], ["Si", 0.0, 0.8333, 0.4423], ["Si", 0.0, 0.3333, 0.4423], ["C", 1.0, 0.5, 0.4284], ["C", 0.1667, 0.8333, 0.4284], ["C", 0.0, 0.0, 0.4284], ["C", 0.1667, 0.3333, 0.4284], ["C", 0.3333, 0.6667, 0.4284], ["C", 0.3333, 0.1667, 0.4284], ["C", 0.5, 0.5, 0.4284], ["C", 0.6667, 0.8333, 0.4284], ["C", 0.5, 1.0, 0.4284], ["C", 0.6667, 0.3333, 0.4284], ["C", 0.8333, 0.6667, 0.4284], ["C", 0.8333, 0.1667, 0.4284], ["Si", 1.0, 0.5, 0.3862], ["Si", 0.1667, 0.8333, 0.3862], ["Si", 0.0, 0.0, 0.3862], ["Si", 0.1667, 0.3333, 0.3862], ["Si", 0.3333, 0.6667, 0.3862], ["Si", 0.3333, 0.1667, 0.3862], ["Si", 0.5, 0.5, 0.3862], ["Si", 0.6667, 0.8333, 0.3862], ["Si", 0.5, 1.0, 0.3862], ["Si", 0.6667, 0.3333, 0.3862], ["Si", 0.8333, 0.6667, 0.3862], ["Si", 0.8333, 0.1667, 0.3862], ["C", 0.1667, 0.6667, 0.3722], ["C", 0.3333, 0.0, 0.3722], ["C", 0.1667, 0.1667, 0.3722], ["C", 0.3333, 0.5, 0.3722], ["C", 0.5, 0.8333, 0.3722], ["C", 0.5, 0.3333, 0.3722], ["C", 0.6667, 0.6667, 0.3722], ["C", 0.8333, 0.0, 0.3722], ["C", 0.6667, 0.1667, 0.3722], ["C", 0.8333, 0.5, 0.3722], ["C", 0.0, 0.8333, 0.3722], ["C", 0.0, 0.3333, 0.3722], ["H", 0.1667, 0.6667, 0.3483], ["H", 0.3333, 0.0, 0.3483], ["H", 0.1667, 0.1667, 0.3483], ["H", 0.3333, 0.5, 0.3483], ["H", 0.5, 0.8333, 0.3483], ["H", 0.5, 0.3333, 0.3483], ["H", 0.6667, 0.6667, 0.3483], ["H", 0.8333, 0.0, 0.3483], ["H", 0.6667, 0.1667, 0.3483], ["H", 0.8333, 0.5, 0.3483], ["H", 0.0, 0.8333, 0.3483], ["H", 0.0, 0.3333, 0.3483], ["Si", 0.9982, 0.4958, 0.0013], ["Si", 0.1632, 0.8333, 0.0001], ["Si", 0.9959, 0.9945, 0.9998], ["Si", 0.165, 0.3345, 0.9986], ["Si", 0.3354, 0.6697, 0.0001], ["Si", 0.3339, 0.1697, 0.9997], ["Si", 0.5051, 0.5021, 0.9976], ["Si", 0.6639, 0.8345, 0.0008], ["Si", 0.4985, 0.0002, 0.001], ["Si", 0.6644, 0.3318, 0.0003], ["Si", 0.8353, 0.6639, 0.0006], ["Si", 0.8362, 0.1647, 0.9997], ["C", 0.1656, 0.6661, 0.0132], ["C", 0.3317, 0.001, 0.0134], ["C", 0.1643, 0.1656, 0.0123], ["C", 0.3353, 0.5004, 0.0121], ["C", 0.4992, 0.8345, 0.0153], ["C", 0.5002, 0.3345, 0.0139], ["C", 0.6683, 0.6681, 0.013], ["C", 0.8328, 0.9985, 0.0142], ["C", 0.6681, 0.1665, 0.0131], ["C", 0.8315, 0.4965, 0.0146], ["C", 0.9986, 0.832, 0.0148], ["C", 0.9999, 0.3315, 0.0145], ["Si", 0.1665, 0.6666, 0.0559], ["Si", 0.3328, 0.0001, 0.0559], ["Si", 0.166, 0.1664, 0.0554], ["Si", 0.3339, 0.4998, 0.0552], ["Si", 0.4999, 0.8335, 0.0566], ["Si", 0.5, 0.3339, 0.0559], ["Si", 0.6668, 0.6668, 0.0556], ["Si", 0.8333, 0.9997, 0.0562], ["Si", 0.6673, 0.1668, 0.0558], ["Si", 0.8326, 0.4991, 0.0564], ["Si", 0.9995, 0.8332, 0.0564], ["Si", 0.9999, 0.3326, 0.0562], ["C", 0.1667, 0.5, 0.07], ["C", 0.3333, 0.8333, 0.07], ["C", 0.1667, 1.0, 0.07], ["C", 0.3333, 0.3333, 0.07], ["C", 0.5, 0.6667, 0.07], ["C", 0.5, 0.1667, 0.07], ["C", 0.6667, 0.5, 0.07], ["C", 0.8333, 0.8333, 0.07], ["C", 0.6667, 1.0, 0.07], ["C", 0.8333, 0.3333, 0.07], ["C", 0.0, 0.6667, 0.07], ["C", 0.0, 0.1667, 0.07], ["Si", 0.1667, 0.5, 0.1122], ["Si", 0.3333, 0.8333, 0.1122], ["Si", 0.1667, 1.0, 0.1122], ["Si", 0.3333, 0.3333, 0.1122], ["Si", 0.5, 0.6667, 0.1122], ["Si", 0.5, 0.1667, 0.1122], ["Si", 0.6667, 0.5, 0.1122], ["Si", 0.8333, 0.8333, 0.1122], ["Si", 0.6667, 1.0, 0.1122], ["Si", 0.8333, 0.3333, 0.1122], ["Si", 0.0, 0.6667, 0.1122], ["Si", 0.0, 0.1667, 0.1122], ["C", 0.1667, 0.6667, 0.1263], ["C", 0.3333, 0.0, 0.1263], ["C", 0.1667, 0.1667, 0.1263], ["C", 0.3333, 0.5, 0.1263], ["C", 0.5, 0.8333, 0.1263], ["C", 0.5, 0.3333, 0.1263], ["C", 0.6667, 0.6667, 0.1263], ["C", 0.8333, 0.0, 0.1263], ["C", 0.6667, 0.1667, 0.1263], ["C", 0.8333, 0.5, 0.1263], ["C", 0.0, 0.8333, 0.1263], ["C", 0.0, 0.3333, 0.1263], ["Si", 0.1667, 0.6667, 0.1683], ["Si", 0.3333, 0.0, 0.1683], ["Si", 0.1667, 0.1667, 0.1683], ["Si", 0.3333, 0.5, 0.1683], ["Si", 0.5, 0.8333, 0.1683], ["Si", 0.5, 0.3333, 0.1683], ["Si", 0.6667, 0.6667, 0.1683], ["Si", 0.8333, 0.0, 0.1683], ["Si", 0.6667, 0.1667, 0.1683], ["Si", 0.8333, 0.5, 0.1683], ["Si", 0.0, 0.8333, 0.1683], ["Si", 0.0, 0.3333, 0.1683], ["C", 1.0, 0.5, 0.1822], ["C", 0.1667, 0.8333, 0.1822], ["C", 0.0, 0.0, 0.1822], ["C", 0.1667, 0.3333, 0.1822], ["C", 0.3333, 0.6667, 0.1822], ["C", 0.3333, 0.1667, 0.1822], ["C", 0.5, 0.5, 0.1822], ["C", 0.6667, 0.8333, 0.1822], ["C", 0.5, 1.0, 0.1822], ["C", 0.6667, 0.3333, 0.1822], ["C", 0.8333, 0.6667, 0.1822], ["C", 0.8333, 0.1667, 0.1822], ["Si", 1.0, 0.5, 0.2244], ["Si", 0.1667, 0.8333, 0.2244], ["Si", 0.0, 0.0, 0.2244], ["Si", 0.1667, 0.3333, 0.2244], ["Si", 0.3333, 0.6667, 0.2244], ["Si", 0.3333, 0.1667, 0.2244], ["Si", 0.5, 0.5, 0.2244], ["Si", 0.6667, 0.8333, 0.2244], ["Si", 0.5, 1.0, 0.2244], ["Si", 0.6667, 0.3333, 0.2244], ["Si", 0.8333, 0.6667, 0.2244], ["Si", 0.8333, 0.1667, 0.2244], ["C", 0.1667, 0.6667, 0.2385], ["C", 0.3333, 0.0, 0.2385], ["C", 0.1667, 0.1667, 0.2385], ["C", 0.3333, 0.5, 0.2385], ["C", 0.5, 0.8333, 0.2385], ["C", 0.5, 0.3333, 0.2385], ["C", 0.6667, 0.6667, 0.2385], ["C", 0.8333, 0.0, 0.2385], ["C", 0.6667, 0.1667, 0.2385], ["C", 0.8333, 0.5, 0.2385], ["C", 0.0, 0.8333, 0.2385], ["C", 0.0, 0.3333, 0.2385], ["H", 0.1667, 0.6667, 0.2623], ["H", 0.3333, 0.0, 0.2623], ["H", 0.1667, 0.1667, 0.2623], ["H", 0.3333, 0.5, 0.2623], ["H", 0.5, 0.8333, 0.2623], ["H", 0.5, 0.3333, 0.2623], ["H", 0.6667, 0.6667, 0.2623], ["H", 0.8333, 0.0, 0.2623], ["H", 0.6667, 0.1667, 0.2623], ["H", 0.8333, 0.5, 0.2623], ["H", 0.0, 0.8333, 0.2623], ["H", 0.0, 0.3333, 0.2623], ["O", 0.2416, 0.3116, 0.757], ["Ti", 0.0626, 0.6809, 0.7582], ["Ta", 0.8446, 0.4793, 0.9361], ["O", 0.6614, 0.3361, 0.9628], ["O", 0.1287, 0.7402, 0.7096], ["O", 0.6877, 0.841, 0.6466], ["Ti", 0.3961, 0.7545, 0.7493], ["O", 0.3383, 0.1148, 0.7463], ["O", 0.8048, 0.8022, 0.9217], ["O", 0.0651, 0.723, 0.7981], ["O", 0.4698, 0.6859, 0.913], ["O", 0.8331, 0.676, 0.6467], ["O", 0.5351, 0.5364, 0.6484], ["O", 0.7403, 0.109, 0.8079], ["Ti", 0.3839, 0.6052, 0.8139], ["O", 0.1506, 0.3384, 0.9624], ["O", 0.4137, 0.7912, 0.8096], ["O", 0.2313, 0.9918, 0.8513], ["Ti", 0.244, 0.695, 0.6794], ["O", 0.1774, 0.5979, 0.7547], ["Ta", 0.9716, 0.3471, 0.6757], ["O", 0.5697, 0.9495, 0.7581], ["Ta", 0.2535, 0.6504, 0.8852], ["O", 0.56, 0.4181, 0.7499], ["O", 0.5266, 0.5031, 0.9614], ["O", 0.9867, 0.4777, 0.6451], ["O", 0.303, 0.8716, 0.7541], ["O", 0.3393, 0.8344, 0.9096], ["Ta", 0.7091, 0.4176, 0.7262], ["O", 0.9018, 0.7552, 0.8468], ["O", 0.6723, 0.8692, 0.8375], ["O", 0.6648, 0.9747, 0.9168], ["O", 0.9937, 0.0231, 0.6478], ["O", 0.9739, 0.148, 0.9155], ["O", 0.8134, 0.3335, 0.6978], ["O", 0.1473, 0.9422, 0.9081], ["O", 0.8717, 0.0185, 0.7604], ["O", 0.6536, 0.8483, 0.9642], ["O", 0.3992, 0.6045, 0.7697], ["O", 0.9669, 0.3065, 0.7665], ["Ta", 0.7088, 0.7214, 0.8342], ["Ta", 0.6017, 0.6164, 0.9135], ["O", 0.348, 0.1893, 0.9632], ["Ti", 0.5473, 0.961, 0.8268], ["O", 0.3146, 0.3244, 0.6988], ["Ta", 0.4825, 0.3065, 0.9331], ["Ti", 0.0224, 0.3209, 0.9324], ["O", 0.1323, 0.5015, 0.693], ["O", 0.7185, 0.5574, 0.7006], ["O", 0.44, 0.1589, 0.9054], ["O", 0.3045, 0.1702, 0.6468], ["Ti", 0.8131, 0.9918, 0.6756], ["O", 0.1484, 0.3267, 0.6466], ["Ti", 0.0824, 0.8205, 0.8338], ["Ta", 0.1738, 0.1878, 0.6733], ["O", 0.9754, 0.9684, 0.9629], ["Ti", 0.825, 0.9982, 0.9356], ["O", 0.9833, 0.4756, 0.9647], ["Ta", 0.5944, 0.1447, 0.6778], ["Ta", 0.2282, 0.9396, 0.7171], ["O", 0.5114, 0.0088, 0.646], ["Ti", 0.6971, 0.6674, 0.6707], ["O", 0.5331, 0.5684, 0.8199], ["Ta", 0.4874, 0.8522, 0.9381], ["O", 0.8521, 0.1567, 0.9631], ["O", 0.3304, 0.6625, 0.6477], ["O", 0.3486, 0.6121, 0.8565], ["O", 0.8369, 0.1768, 0.646], ["O", 0.4259, 0.4148, 0.9107], ["O", 0.8537, 0.6524, 0.9645], ["O", 0.1991, 0.4514, 0.8086], ["Ti", 0.3773, 0.3002, 0.7359], ["O", 0.9911, 0.1817, 0.6913], ["O", 0.6768, 0.4714, 0.9169], ["O", 0.0451, 0.8549, 0.7479], ["O", 0.1422, 0.4811, 0.9068], ["O", 0.7817, 0.7463, 0.7926], ["O", 0.4724, 0.9735, 0.861], ["O", 0.3958, 0.9978, 0.6954], ["O", 0.6438, 0.6357, 0.8743], ["Ti", 0.3232, 0.9876, 0.8835], ["O", 0.1832, 0.803, 0.6503], ["O", 0.7847, 0.8404, 0.696], ["O", 0.1544, 0.7185, 0.8621], ["O", 0.0583, 0.972, 0.8077], ["O", 0.6685, 0.2225, 0.7546], ["O", 0.8836, 0.5354, 0.7491], ["O", 0.3541, 0.697, 0.9642], ["O", 0.1351, 0.0275, 0.6983], ["O", 0.547, 0.2599, 0.7044], ["Ta", 0.7851, 0.1375, 0.769], ["O", 0.1465, 0.8385, 0.9639], ["O", 0.4959, 0.9962, 0.9643], ["Ti", 0.4734, 0.0604, 0.765], ["Ti", 0.1696, 0.4269, 0.7697], ["O", 0.9737, 0.652, 0.9158], ["O", 0.4737, 0.0646, 0.8033], ["O", 0.3855, 0.7347, 0.7098], ["Ta", 0.0087, 0.8293, 0.935], ["Ta", 0.9421, 0.9019, 0.7758], ["O", 0.8604, 0.3379, 0.9167], ["O", 0.6891, 0.0473, 0.6936], ["O", 0.6502, 0.297, 0.6476]]}, "definitions": "The barrier for holes is the channel's valence edge less the insulator's, and that for electrons is the insulator's conduction edge less the channel's. By our own rule, the glass's valence edge passes over one filled level for every 20 anions, which in oxides usually puts it 0.2 to 0.7 eV under the highest, and with nitrogen can put it further. Its conduction edge passes over up to as many empty levels that are spread over fewer than ten atoms.", "run_times": ["r²SCAN and HSE06 on the channel's crystal (8 atoms): 8 s on 16 vCPUs (Intel Xeon).", "melt, quench and vibrations of the glass with PET-MAD, 6 runs (104 atoms): 1,567 to 2,513 s each on 4 vCPUs (AMD EPYC).", "r²SCAN relaxation of the glass in the DFT code, 6 runs (104 atoms): 155 to 322 s each on 16 vCPUs (AMD EPYC, Intel Xeon).", "levels of the glass in the DFT code, once with HSE06 and twice with dielectric-dependent PBE0, 6 runs (104 atoms): 269 to 443 s each on 16 vCPUs (AMD EPYC, Intel Xeon).", "melt and quench of the insulator on the channel with PET-MAD, 10 runs (271 atoms): 1,381 to 6,287 s each on 16 vCPUs (AMD EPYC).", "r²SCAN relaxation of the stack in the DFT code, 10 runs (367 atoms): 197 to 466 s each on 16 vCPUs (AMD EPYC, Intel Xeon)."]}